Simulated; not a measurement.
{"formula": "W7MoSe16", "space_group": "P-6m2", "property": "point defect", "of": {"defect": "interstitial W"}, "method": {"name": "r²SCAN+rVV10 supercell at one k-point, searched from several starting structures in PBEsol, corrected for its size, and set against HSE06's band edges", "program": "VASP 6.6.1, with our DFT code for the band edges and the permittivity, and pydefect 0.10.1 for the correction", "known_error": "This sort of defect wasn't checked systematically, but donors' levels deeper than 0.1 eV were 0.4 eV from measured ones on average, and anion vacancies' 0.6 eV; formation energies were 0.5 eV off for Schottky and Frenkel pairs, nearly all in halides, and a like calculation of neutral oxygen vacancies was 0.8 eV off."}, "notes": ["Charges from +5 to −2 were calculated, in a supercell of 72 atoms whose images lie 11.4 Å apart. There, at one mean-value k-point, away from Γ, VASP relaxed 27 defect structures with PBEsol, and then, with r²SCAN+rVV10, the best at each charge that the defect held. A relaxation stops, often at its first step in the second functional, once it is predicted to gain under 4 meV more in the first or 8 meV in the second, and that gain is counted. One that runs out of steps may have up to 50 meV left. The size correction (after Kumagai and Oba) uses a static permittivity of 6.4 to 14.8 by axis.", "Each charge's spin was chosen in PBEsol, at a k-point that splits degenerate levels, so a higher one may be the true one. Only its likeliest places were calculated, so a lower one may have been missed. Only the nearest neighbours are listed, so longer bonds may be left out."], "caution": "Some of these results are doubtful; see the notes after them.", "structure": {"cell": {"a": 6.602, "c": 13.143}, "sites": [["W", "1a", 0, 0, 0], ["W", "3j", 0.5, 0.5, 0], ["W", "3k", 0.8327, 0.1673, 0.5], ["Mo", "1d", "1/3", "2/3", 0.5], ["Se", "2g", 0, 0, 0.3737], ["Se", "2h", "1/3", "2/3", 0.1267], ["Se", "6n", 0.5001, 0.4999, 0.3734], ["Se", "6n", 0.8333, 0.1667, 0.1267]], "relaxed_in": "r²SCAN+rVV10", "starting_structure": "an ordered model of a disordered alloy, made by putting other elements into a structure from the Materials Project or the Crystallography Open Database and relaxing it with the learned potential PET-OMat"}, "values": {"host_band_gap_eV": 1.48, "stable_charges": null, "transition_levels": [{"charges": "+3/+2", "above_valence_band_eV": 0.58, "below_conduction_band_eV": 0.91}, {"charges": "+2/0", "above_valence_band_eV": null, "below_conduction_band_eV": null}, {"charges": "0/-1", "above_valence_band_eV": null, "below_conduction_band_eV": null}, {"charges": "-1/-2", "above_valence_band_eV": 1.22, "below_conduction_band_eV": 0.26}], "formation_energy_with_fermi_level_at_valence_band_top_eV": {"+3": 4.15, "+2": 4.72, "+1": 5.61, "0": null, "-1": 7.32, "-2": 8.54}, "formation_energy_with_fermi_level_in_mid_gap_eV": null, "growth_for_these_energies": {"favours_the_defect": "most", "chemical_potentials_from_elements_at_0_K_eV": {"W": 0.0}, "in_equilibrium_with": ["elemental W"]}, "opposite_growth": {"chemical_potentials_from_elements_at_0_K_eV": {"W": -1.84}, "in_equilibrium_with": ["elemental Se", "solid W₂MoSe₆ from our own calculations"], "adds_to_formation_energy_eV": 1.84}, "unpaired_electrons": {"+3": 3, "+2": 2, "0": 0, "-1": 1, "-2": 0}}, "ground_state": {"method": "r²SCAN+rVV10", "program": "our DFT code", "energy_above_hull_meV_per_atom": 0, "magnetic_order": "none"}, "notes_on_the_results": {"notes": ["Aligned by the mean electrostatic potential, HSE06's valence-band top lies 0.19 eV below r²SCAN+rVV10's, and its conduction-band bottom 0.20 eV above r²SCAN+rVV10's, whose gap is 1.09 eV with the supercell's settings. These values leave out spin–orbit coupling, which narrows the ground state's gap by 0.07 eV. Unless it is said below, a deep level stays put while those edges move, so its depth changes by that edge's shift.", "At a charge of +3, with three unpaired electrons and 81% of the atoms' spin on one W, it has 6 Se at 2.55 Å. At a charge of +2, with two unpaired electrons and 75% of the atoms' spin on one W, it has 6 Se at 2.55 Å. At a charge of −1, with one unpaired electron and 61% of the atoms' spin on four W, it has 1 W at 2.27 Å and 3 Se at 2.38 to 2.64 Å, and 2 Se atoms have moved 0.8 Å away from it. At a charge of −2, it has 1 W at 2.23 Å and 3 Se at 2.39 to 2.67 Å, and 2 Se atoms have moved 0.7 Å away from it.", "The following capture's numbers are only for information, and aren't settled, since the energy of one of its two charges isn't. At a charge of 0 the defect can capture an electron from the conduction-band bottom, which frees 0.85 eV. The atoms then rearrange, by 32.1 amu^½ Å in mass-weighted distance, and give 0.78 eV to phonons, so the emission peaks at 0.07 eV. An atom moves by 1.5 Å or more, so that distance is too long if a like site lies nearer. By the forces that set off that motion, the phonons' mean energy is 4 meV, and so the Huang–Rhys factor is 202. That makes the band 0.13 eV wide at half its height in the cold, and 0.47 eV at 300 K. The two states' parabolas cross 0.00 eV up, which is the classical barrier to capture without light. Any error in HSE06's gap passes into these energies. This capture is at the level (0/−1), 0.63 eV above the valence-band top and 0.85 eV below the conduction-band bottom. That isn't among the levels above, since the state at a charge of 0 misses being stable by 0.23 eV where it comes nearest. In that state, it has 6 Se at 2.52 Å.", "Where W has a partly filled d or f shell, its levels are less sure, since r²SCAN misplaces such a shell. That near the conduction-band bottom, and at so high a charge, (−1/−2) may not lie in the gap at all, given the error of the correction for the cell's size.", "The closed shell at a charge of 0 came out unstable beside a stable open one, from whose structure it wasn't started. So a lower form or spin of it may have been missed, and its energy and levels aren't settled. That charge may be the lowest in mid-gap, so the energy there isn't settled.", "These numbers aren't settled, and are only for information. The charges that came out stable are +3, +2, −1 and −2. With the Fermi level at the valence-band top, the formation energy came out at 6.68 eV at a charge of 0. Counted from the valence-band top, the runs put the level (+2/−1) at 0.86 eV. In mid-gap the formation energy came out at 6.20 eV.", "With the Fermi level at the valence-band top, the formation energy is 5.59 eV at a charge of +4. By these runs that charge is never stable, and in a larger cell the defect may not keep it.", "The remaining notes are on the crystal's structure and ground state.", "At its size, the gap in r²SCAN+rVV10 is typically 20 to 40% too narrow, by our tests, and can be under half the real one."]}, "run_times": {"this_property": ["Our DFT code, r²SCAN single point, 2 runs (24 atoms): 18 s (32 k-points) and 41 s (108 k-points) on 4 vCPUs (AMD EPYC 9R45).", "Our DFT code, r²SCAN single point with band energies (24 atoms, 32 k-points, bands at 40 k-points): 27 s on 16 vCPUs (AMD EPYC).", "Our DFT code, r²SCAN single point with band energies, 3 runs (24 atoms): from 33 s (32 k-points, bands at 8 k-points) to 36 s (75 k-points, bands at 4 k-points) on 4 vCPUs (AMD EPYC), summing to 1.7 min.", "Our DFT code, HSE06 single point with band energies (24 atoms, 32 k-points, bands at 2 k-points): 2.4 min on 32 vCPUs (AMD EPYC).", "Our DFT code, r²SCAN DFPT Γ-point phonons, permittivity and Born charges with their ground state (24 atoms, 75 k-points, further k-points of its own for the field's response): 4.9 min on 16 vCPUs (AMD EPYC).", "pydefect, finite-size charge corrections, 32 runs: 2 to 3 s each on 4 vCPUs, summing to 71 s.", "Its runs, timed or not, include those on the perfect crystal, and any on an element, but not those behind its hull of competing phases."]}}